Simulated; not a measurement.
{"formula": "TaAgAu4", "space_group": "P4/mmm", "property": "electric field gradients and quadrupole couplings", "method": {"name": "r²SCAN", "program": "dft", "known_error": "These runs use's own PAW data, which differ from the ground state's."}, "notes": ["The gradients are for atoms at rest. Vzz is the tensor's principal value of largest size. A coupling is the size of eQVzz/h, for the isotope's tabulated quadrupole moment Q (Stone, IAEA, INDC(NDS)-0833, 2021). A site's number counts its element's sites in the structure's order.", "Spin–orbit coupling is left out, which can move the gradients at and beside Ta and Au. In our tests it moved some heavy elements' by next to nothing, and Bi's in Bi₂Se₃ by over half."], "caution": "Some of these results are doubtful; see the notes after them.", "values": {"sites": {"Ta": {"Vzz_1e21_V_per_m2": 11.8, "asymmetry": 0.0, "isotope": "181Ta", "quadrupole_coupling_size_MHz": 904, "highest_NQR_line_MHz": 194}, "Ag": {"Vzz_1e21_V_per_m2": -1.87, "asymmetry": 0.0}, "Au1": {"Vzz_1e21_V_per_m2": 5.63, "asymmetry": 0.0, "Vzz_axis": "along c", "isotope": "197Au", "quadrupole_coupling_size_MHz": 74.5, "highest_NQR_line_MHz": 37.2}, "Au2": {"Vzz_1e21_V_per_m2": -7.52, "asymmetry": 0.0, "Vzz_axis": "along c", "isotope": "197Au", "quadrupole_coupling_size_MHz": 99.5, "highest_NQR_line_MHz": 49.7}}}, "structure": {"cell": {"a": 2.928, "c": 12.198}, "sites": [["Ta", "1a", 0, 0, 0], ["Ag", "1d", 0.5, 0.5, 0.5], ["Au", "2g", 0, 0, 0.3338], ["Au", "2h", 0.5, 0.5, 0.1609]], "relaxed_in": "r²SCAN", "starting_structure": "a calculated one from the Alexandria database"}, "ground_state": {"method": "r²SCAN", "program": "dft", "energy_above_hull_meV_per_atom": 14, "magnetic_order": "none"}, "notes_on_the_results": {"notes": ["By Löwdin's projections in the DFT code, Au1's d orbitals hold 9.79 electrons, and dxy + dx²−y² − (dxz + dyz)/2 − dz² is 0.00, with z along the axis of Vzz; Au2's d orbitals hold 9.60 electrons, and dxy + dx²−y² − (dxz + dyz)/2 − dz² is +0.04, with z along the axis of Vzz. These counts move charge from anions to cations, so they compare only between sites with like neighbours, and to about 0.03 electron. A positive imbalance makes Vzz more positive, but uneven p orbitals, which aren't counted, often outweigh it.", "The gradient at Au1 and Au2 is less sure than the known error says. Those of linear gold(I) were 11 to 38% too small, and those of square-planar gold(III) up to 1.9 mm/s off, most of all where the measured one is near zero.", "At Ta and Ag, a coarser mesh of k-points may change the gradient by up to a quarter, or by 0.04 × 10²¹ V/m² where it is small."]}, "run_times": {"this_property": ["r²SCAN single point with electric field gradients (6 atoms, 3,920 k-points): 1.8 min on 4 vCPUs (Intel Xeon).", "r²SCAN single point with electric field gradients on a coarser k-mesh as a check (6 atoms, 1,800 k-points): 88 s on 4 vCPUs (Intel Xeon).", "r²SCAN single point (6 atoms, 864 k-points): 21 s on 4 vCPUs (AMD EPYC).", "Together these used 14 vCPU-minutes."]}}